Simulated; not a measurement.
{"material": "amorphous La₂Si₂O₇", "defect": "Ca in place of La", "method": "These results are calculated by density functional theory, in the hybrid HSE06 unless a key names another functional. The film is modelled by 6 periodic cells, with no surface, which were chosen from 8 for a low energy, a wide gap and few dangling bonds. First the learned potential PET-MAD-S 1.6 quenched them from the melt at about 70 K/ps, with springs to keep hot anions from pairing. r²SCAN then aged each by keeping whichever of over 100 local disturbances lowered it, and r²SCAN+rVV10 relaxed it to zero stress. Plain r²SCAN then relaxed its atoms once more. Each site is a random La atom of a cell. The film only relaxes about the defect, and isn't melted or annealed with it, so an impurity that was there during growth may be bonded otherwise. Our plane-wave PAW DFT code relaxed each charge at fixed volume and spin, first in r²SCAN (500 eV) from distorted starts and from the neighbouring charges' structures, and then in HSE06 (450 eV) from the best of those, at Γ. Spin–orbit coupling and zero-point motion are left out. Charged cells have Kumagai and Oba's correction, and vertical levels that of Gake et al., both in our own code, with the film's dielectric constants from perturbation theory in r²SCAN, at Γ in one to three of its cells.", "known_error": "In our tests, mostly on vacancies, H and main-group guests in oxides and nitrides, a site's thermodynamic level in HSE06 moved by 0.05 eV in VASP at the same structures (root mean square), by 0.2 in a cell four times as large, and by 0.2 with 60% more starts, which moved a mean of six sites by 0.1. Most hardly moved, and a few by 1 eV or more. Those starts moved HSE06's vertical levels by 0.4 eV, and formation energies in both HSE06 and r²SCAN by 0.2, apart from two sites in Si₃N₄. Where we compared them, HSE06's gaps of such cells lay from about 1.5 eV under measured ones (SiO₂ and AlN) to about 1 over (Nb₂O₅), so whether a level near an edge is in a real film's gap isn't settled.", "check_against_measurements": "In HSE06, eleven vertical levels in amorphous oxides were 0.9 eV from measured absorption, photoemission and detrapping energies (root mean square), which misses our bar of 0.6, though an absorption also has the attraction that these leave out. The error in a change was 1.2 eV, against 2.1 for predicting none. HSE06's thermodynamic levels in two silicate glasses failed against redox potentials in melts: under 80% of pairs were in order, and changes were worse than predicting none. A melt compensates each charge and these cells don't, and the errors follow the defect's charge, by about 1 eV for each unit.", "definitions": "A level is the Fermi level at which two relaxed charges are equal in energy, whatever barrier lies between them. A vertical level keeps the atoms of its first charge, and has no attraction between electron and hole. Each method's edges are its own highest filled and lowest empty levels of the same cell with nothing added. They can be tail states, and they and the film's own traps can lie on the miscoordinated atoms that a fast quench leaves. U is the level at which a charge gains an electron less that at which it loses one. It is given only at sites where every carrier is on or beside the defect, and the spin on the Ca changes in both steps with no bond between anions made or broken, so its mean needn't be the difference of the mean levels. A carrier counts as spread if under about half of it lies in a sphere of 15 atoms' volume. So small a cell can't hold a shallow, hydrogen-like state. A state with no unpaired electron is spin-restricted. Each method has its own state of each charge, which is the lowest that it found, except that one with a spread carrier has to be 0.7 eV lower to count, and one with a carrier trapped elsewhere 0.5 eV. Charges that weren't tried can be lower, as the film itself can trap further carriers. A bond is any contact within 0.45 Å of the covalent radii's sum that no third atom bridges at over 80°. Formation energies have the Fermi level at the method's own valence edge, and exchange atoms with fcc Ca and double hcp La. They leave out what the glass itself gained, where undoing the defect shows a gain. If the Ca held all the change, its formal valence would be the charge plus 3. An atom's spin or share is that in its Voronoi cell.", "charges_tried": ["0", "−1"], "site": "2 of 6", "place_angstrom": [8.29, 9.49, 8.28], "bonds_of_the_La_that_was_there_in_r2scan": "O at 2.38, O at 2.40, O at 2.48, O at 2.50, O at 2.58, O at 2.58, O at 2.67, O at 2.95 Å", "the_host_cells_atoms_by_number_of_bonds_in_r2scan": {"La": {"6": 3, "7": 6, "8": 11}, "O": {"2": 3, "3": 46, "4": 21}, "Si": {"4": 20}}, "structure_before_relaxing_made_from_the_r2scan_host": {"lattice_angstrom": [[11.827, -0.189, -0.436], [-0.199, 11.083, 0.387], [-0.418, 0.364, 11.994]], "positions_angstrom": {"La1": [1.03, 6.84, 3.81], "La2": [10.43, 5.67, 6.01], "La3": [8.43, 5.66, 9.57], "La4": [3.99, 1.27, 1.88], "La5": [2.91, 9.39, 6.31], "La6": [5.82, 4.3, 0.14], "La7": [7.05, 10.59, 5.03], "La8": [8.84, 6.11, 2.24], "La9": [1.8, 6.75, 9.69], "La10": [2.69, 10.22, 9.88], "La11": [7.77, 9.98, 1.3], "La12": [11.55, 1.12, 1.29], "La13": [2.99, 3.25, 8.86], "La14": [9.23, 2.0, 6.92], "La15": [5.1, 6.84, 8.0], "La16": [2.03, 3.06, 4.61], "La17": [10.99, 10.38, 5.57], "La18": [5.8, 3.87, 4.61], "La19": [10.89, 8.59, 11.68], "O20": [2.77, 7.09, 5.68], "O21": [8.95, 10.99, 6.29], "O22": [1.11, 5.15, 5.8], "O23": [4.07, 0.0, 7.26], "O24": [2.17, 2.31, 6.85], "O25": [2.13, 4.99, 2.81], "O26": [11.23, 2.18, 9.66], "O27": [1.05, 8.43, 1.99], "O28": [6.11, 4.75, 8.75], "O29": [0.45, 8.97, 9.79], "O30": [10.27, 4.05, 8.0], "O31": [6.45, 2.63, 1.75], "O32": [5.21, 0.39, 9.42], "O33": [1.73, 1.18, 9.04], "O34": [5.89, 10.26, 2.7], "O35": [4.79, 6.58, 1.01], "O36": [1.58, 9.41, 4.34], "O37": [9.56, 0.3, 8.83], "O38": [3.09, 4.09, 12.76], "O39": [-0.1, 6.92, 8.24], "O40": [9.83, 8.36, 1.66], "O41": [7.16, 8.4, 6.33], "O42": [2.78, 8.4, 11.36], "O43": [4.95, 7.71, 3.37], "O44": [5.21, 2.36, 7.78], "O45": [7.23, 3.42, 6.64], "O46": [10.95, 10.37, 3.06], "O47": [11.35, 2.41, 3.29], "O48": [6.78, 0.2, 7.2], "O49": [1.0, 4.36, 9.55], "O50": [6.89, 7.72, 9.32], "O51": [4.47, 0.16, -0.29], "O52": [9.88, 7.75, 9.54], "O53": [4.22, 6.35, 10.51], "O54": [8.41, 6.4, 4.69], "O55": [9.17, 1.73, 11.07], "O56": [7.08, 7.73, 1.85], "O57": [10.85, 7.92, 4.13], "O58": [8.65, 9.45, 3.68], "O59": [6.31, 5.38, 2.65], "O60": [6.08, 6.04, 5.99], "O61": [8.91, 3.49, 2.67], "O62": [4.16, 2.32, 3.9], "O63": [11.52, 1.29, 6.61], "O64": [6.67, 1.3, 11.32], "O65": [3.29, 8.36, 8.47], "O66": [7.57, 3.89, 11.29], "O67": [4.69, 9.82, 4.89], "O68": [1.9, 2.44, 2.27], "O69": [10.53, 5.81, 0.51], "O70": [3.0, 5.49, 7.84], "O71": [7.98, 9.22, 11.2], "O72": [10.54, 4.64, 10.42], "O73": [7.57, 2.56, 9.08], "O74": [4.69, 2.82, 10.55], "O75": [8.45, 6.34, 7.27], "O76": [5.42, 8.64, 11.3], "O77": [10.81, 5.09, 3.42], "O78": [3.41, 9.66, 2.52], "O79": [0.43, 6.75, 11.61], "O80": [10.78, 11.03, 11.55], "O81": [7.37, 1.86, 4.06], "O82": [1.22, 10.73, 7.26], "O83": [10.42, 8.93, 7.3], "O84": [7.2, 6.57, 11.58], "O85": [9.87, 3.5, 5.2], "O86": [1.48, 11.13, 2.13], "O87": [0.69, 4.02, 0.8], "O88": [3.65, 4.54, 5.53], "O89": [8.69, 1.0, 1.83], "Si90": [10.1, 8.98, 3.14], "Si91": [1.76, 9.68, 2.75], "Si92": [4.15, 7.63, 11.54], "Si93": [7.51, 6.82, 5.98], "Si94": [6.5, 3.36, 8.05], "Si95": [2.63, 5.58, 6.24], "Si96": [6.91, 8.04, 10.94], "Si97": [-0.56, 5.61, 12.13], "Si98": [1.21, 1.16, 7.49], "Si99": [10.27, 0.93, 10.11], "Si100": [11.28, 3.74, 9.22], "Si101": [10.29, 3.56, 3.65], "Si102": [7.83, 2.18, 2.52], "Si103": [4.75, 9.32, 3.36], "Si104": [7.74, 2.42, 10.74], "Si105": [2.14, 3.92, 1.61], "Si106": [5.8, 6.87, 2.28], "Si107": [11.1, 8.06, 8.48], "Si108": [5.38, 0.68, 7.8], "Si109": [5.1, 1.28, 10.8], "Ca110": [8.29, 9.49, 8.28]}}, "gap_in_hse06_ev": 5.89, "gap_in_r2scan_ev": 4.62, "levels": [{"charges": "0/−1", "above_valence_edge_in_hse06_ev": 0.83, "below_conduction_edge_in_hse06_ev": 5.07, "above_valence_edge_in_r2scan_ev": 0.23, "notes_on_hse06": ["Here a carrier lies mainly on the film's atoms beyond the defect's first neighbours at charge 0, in a trap that the film has anyway or that the defect made."]}], "states_in_hse06": [{"charge": "0", "unpaired_electrons": 1, "carriers": "some trapped elsewhere in the film", "lowest_of_the_charges_tried_at_fermi_levels": "below 0.83 eV", "formation_energy_in_r2scan_ev": 3.89, "bonds_of_the_added_Ca": "O at 2.28, O at 2.31, O at 2.43, O at 2.44, O at 2.50, O at 2.62 Å", "atoms_with_most_spin": [{"atom": "O46", "spin": 0.51, "from_the_added_atom_angstrom": 5.7, "bonds": "Si at 1.65, La at 2.56, La at 2.62 Å"}, {"atom": "O58", "spin": 0.46, "from_the_added_atom_angstrom": 4.5, "bonds": "Si at 1.64, La at 2.53, La at 2.63 Å"}], "other_minima": [{"uncorrected_energy_over_this_in_hse06_ev": 0.25, "unpaired_electrons": 1}, {"uncorrected_energy_over_this_in_hse06_ev": 0.35, "unpaired_electrons": 1}], "unpaired_electrons_tried_in_either_method": [1], "starts": {"HSE06": 3, "r²SCAN": 10}, "largest_force_ev_per_angstrom": 0.038, "relaxed_positions_of_atoms_that_moved_over_0.15_angstrom": {"La1": [0.95, 6.64, 3.75], "La4": [4.18, 1.34, 1.92], "La7": [7.0, 10.6, 5.19], "La8": [8.76, 5.99, 2.15], "La17": [11.0, 10.29, 5.74], "O20": [2.61, 7.12, 5.57], "O27": [1.07, 8.43, 2.29], "O36": [1.36, 9.95, 4.52], "O40": [9.92, 8.12, 1.82], "O43": [4.77, 7.74, 3.22], "O46": [10.7, 10.34, 3.13], "O52": [9.93, 7.64, 9.71], "O57": [10.93, 7.93, 4.35], "O67": [4.74, 9.65, 5.01], "O71": [8.05, 9.16, 11.42], "O78": [3.29, 9.91, 2.79], "O82": [1.24, 10.67, 7.5], "O83": [10.34, 8.97, 7.48], "O86": [1.13, 11.02, 2.02], "Si90": [10.13, 8.79, 3.26], "Si91": [1.63, 9.82, 2.93]}}, {"charge": "−1", "unpaired_electrons": 0, "lowest_of_the_charges_tried_at_fermi_levels": "above 0.83 eV", "formation_energy_in_r2scan_ev": 4.13, "correction_included_in_hse06_ev": 0.27, "bonds_of_the_added_Ca": "O at 2.31, O at 2.34, O at 2.44, O at 2.47, O at 2.51, O at 2.58, O at 2.84 Å", "unpaired_electrons_tried_in_either_method": [0], "starts": {"HSE06": 1, "r²SCAN": 7}, "largest_force_ev_per_angstrom": 0.038, "relaxed_positions_of_atoms_that_moved_over_0.15_angstrom": {"O71": [8.04, 9.17, 11.36]}}]}